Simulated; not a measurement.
{"formula": "CaAu2Ge2", "space_group": "I4/mmm", "property": "Bader charges", "method": {"name": "r²SCAN, with Bader's analysis of the density", "program": "our DFT code", "known_error": "In our tests on over 100 crystals, our DFT code's and VASP's mean charges of an element differed by 0.01 e in the median, and by about 0.3 e at most, in perchlorates, where our DFT code's match a calculation with all the electrons."}, "notes": ["A Bader charge is not an oxidation state: in a salt it's usually smaller, and in an alloy it also counts how the atoms share the space.", "Our own script averages the atoms' charges, and gives any maximum of the density on a bond between two like atoms of a non-metal or metalloid to those atoms.", "Electrons between the atoms, as in an electride, count as an atom's unless the density has a maximum there.", "The values leave out spin–orbit coupling."], "values": {"mean_charges_e": {"Ca": 1.46, "Au": -0.7, "Ge": -0.03}, "mean_basin_volumes_Å3": {"Ca": 14.6, "Au": 24.2, "Ge": 19.6}}, "structure": {"cell": {"a": 4.456, "c": 10.295}, "sites": [["Ca", "2a", 0, 0, 0], ["Au", "4d", 0, 0.5, 0.25], ["Ge", "4e", 0, 0, 0.3818]], "relaxed_in": "r²SCAN", "starting_structure": "a measured one from the Crystallography Open Database"}, "ground_state": {"method": "r²SCAN", "program": "our DFT code", "energy_above_hull_meV_per_atom": 40, "magnetic_order": "none"}, "run_times": {"this_property": ["Our DFT code, r²SCAN single point with Bader charges (5 atoms, 864 k-points): 12 s on 4 vCPUs (AMD EPYC)."]}}